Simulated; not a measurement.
{"formula": "MgPd2Ag", "space_group": "P4/mmm", "property": "relaxed structure and formation energy", "method": {"name": "r²SCAN", "program": "dft", "known_error": "On alloys and other crystals with few anions or none in our tests, it missed measured formation enthalpies by 0.05 eV per atom and volumes by 1.5% on average. Its competing phases and elements may have used one too. Put on one zero, their energies agreed within 0.13 meV per atom in nine of ten, but about one magnetic run in fifty ended in another state."}, "notes": ["A learned potential took the relaxation's first steps, and DFT finished it. No distortion of lower symmetry was looked for, except any that an order of spins or orbitals brings, so the crystal may be unstable against one.", "The hull is built from a list of measured and predicted phases of these elements, in the same method. Most of those were relaxed by a learned potential and then loosely by DFT, which in a few left the potential's cell as it was.", "In our tests the cohesive energies of 22 transition metals missed by 0.4 eV per atom on average, and a compound carries its elements' errors in proportion.", "The states at the Fermi level are averaged over about 0.1 eV.", "The formation energy is relative to hcp Mg, fcc Pd (ferromagnetic in r²SCAN, unlike the real metal; the moments lower that metal by about 10 meV per Pd atom) and fcc Ag."], "caution": "Some of these results are doubtful; see the notes after them.", "values": {"formation_energy_eV_per_atom": -0.44, "energy_above_hull_meV_per_atom": 4, "cohesive_energy_eV_per_atom": 3.63, "band_gap_eV": 0.0, "states_at_fermi_level_per_eV_per_atom": 0.26, "unenhanced_sommerfeld_coefficient_mJ_per_K2_per_mol_of_atoms": 0.61, "density_g_per_cm3": 9.06, "volume_Å3_per_atom": 15.81, "magnetic_order": "none", "dimensions_of_bonding": 3, "is_polar": false, "nearest_neighbours_Å": {"Mg–Pd": 2.77, "Pd–Ag": 2.77}, "neighbours": {"Mg": "8 Pd at 2.77 Å and 4 Ag at 2.94 Å [cuboctahedron]", "Pd": "4 Mg at 2.77 Å, 4 Ag at 2.77 Å and 4 Pd at 2.94 Å [cuboctahedron]", "Ag": "8 Pd at 2.77 Å and 4 Mg at 2.94 Å [cuboctahedron]"}, "shortest_distances_of_other_pairs_Å": {"Mg–Mg": 3.67, "Ag–Ag": 3.67}, "lowest_mixture_of_other_formulas": [{"formula": "Mg3Pd5", "space_group": "Pbam", "share_of_atoms": 0.667, "formation_energy_eV_per_atom": -0.628, "structure_is_from": "the Materials Project"}, {"formula": "PdAg3", "space_group": "P4/mmm", "share_of_atoms": 0.333, "formation_energy_eV_per_atom": -0.075, "structure_is_by_analogy": true}], "energy_above_that_mixture_meV_per_atom": 4}, "structure": {"cell": {"a": 4.154, "c": 3.666}, "sites": [["Mg", "1a", 0, 0, 0], ["Pd", "2e", 0, 0.5, 0.5], ["Ag", "1c", 0.5, 0.5, 0]], "relaxed_in": "r²SCAN", "before_relaxation": {"source": "a calculated one from the Alexandria database", "space_group": "P4/mmm", "cell": {"a": 4.216, "c": 3.667}, "sites": [["Mg", "1a", 0, 0, 0], ["Pd", "2e", 0, 0.5, 0.5], ["Ag", "1c", 0.5, 0.5, 0]]}}, "notes_on_the_results": {"notes": ["Another structure of this formula, one built by analogy with a form of MgPd₂Au, in space group Fm-3m, lies 5 meV per atom above the crystal, which counts as a tie, and has nearly the same volume.", "No lower state came from starting with parallel spins."]}, "run_times": {"relaxation_and_ground_state": ["The learned potential PET-MAD, first guess at the structure, which DFT may not use (4 atoms): 18 s on 4 vCPUs (AMD EPYC).", "r²SCAN single point, 4 runs (4 atoms): from 6 s (490 k-points, light settings) to 8 s (490 k-points, spin-polarised, light settings) on 4 vCPUs, summing to 29 s.", "r²SCAN relaxation (4 atoms, 588 k-points, 5 steps): 10 s on 4 vCPUs (AMD EPYC).", "r²SCAN relaxation (4 atoms, 3,380 k-points, 7 steps): 16 s on 16 vCPUs (AMD EPYC).", "r²SCAN single point with band energies (4 atoms, 686 k-points, bands at 312 k-points): 11 s on 4 vCPUs (AMD EPYC).", "Together these used 8.8 vCPU-minutes."]}}